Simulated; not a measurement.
{"formula": "C13H15ClN2O4", "space_group": "P-1", "property": "Bader charges", "method": {"name": "r²SCAN+rVV10, with Bader's analysis of the density", "program": "our DFT code", "known_error": "In our tests on over 100 crystals, our DFT code's and VASP's mean charges of an element differed by 0.01 e in the median, and by about 0.3 e at most, in perchlorates, where our DFT code's match a calculation with all the electrons."}, "notes": ["Sites are numbered by element in the order of the structure's list, and are given only where an element's atoms differ by 0.05 e or more.", "A Bader charge is not an oxidation state: in a salt it's usually smaller, and in an alloy it also counts how the atoms share the space.", "Our own script averages the atoms' charges, and gives any maximum of the density on a bond between two like atoms of a non-metal or metalloid to those atoms."], "caution": "The crystal's structure or ground state is in some doubt; see the notes after the results.", "values": {"mean_charges_e": {"C": 0.39, "H": 0.09, "O": -1.18, "N": -0.7, "Cl": -0.3}, "charges_of_unlike_sites_e": {"C1": 0.56, "C2": 1.62, "C3": 0.07, "C4": 1.08, "C5": 0.43, "C6": -0.02, "C7": 0.39, "C8": -0.01, "C9": 0.54, "C10": -0.02, "C11": -0.03, "C12": 0.45, "C13": -0.02, "H1": 0.05, "H2": 0.1, "H3": 0.11, "H4": 0.06, "H5": 0.52, "H6": 0.01, "H7": 0.08, "H8": 0.04, "H9": 0.03, "H10": 0.07, "H11": 0.03, "H12": 0.1, "H13": 0.05, "H14": 0.05, "H15": 0.07, "O1": -1.23, "O2": -1.14, "O3": -1.19, "O4": -1.17, "N1": -0.65, "N2": -0.75}, "mean_basin_volumes_Å3": {"C": 8.8, "H": 6.1, "O": 15.1, "N": 11.9, "Cl": 29.5}}, "structure": {"cell": {"a": 8.307, "b": 8.844, "c": 9.46, "alpha": 107.67, "beta": 99.94, "gamma": 96.14}, "sites": [["C", "2i", -0.001, 0.0127, 0.2535], ["C", "2i", 0.0142, 0.8178, 0.6751], ["C", "2i", 0.048, 0.2596, 0.9466], ["C", "2i", 0.0919, 0.0899, 0.8989], ["C", "2i", 0.1301, 0.5898, 0.6821], ["C", "2i", 0.2609, 0.5425, 0.7836], ["C", "2i", 0.3013, 0.9227, 0.5184], ["C", "2i", 0.3237, 0.7707, 0.4335], ["C", "2i", 0.3988, 1.0003, 0.6657], ["C", "2i", 0.445, 0.6967, 0.4922], ["C", "2i", 0.458, 0.2264, 0.3624], ["C", "2i", 0.481, 0.2352, 0.8812], ["C", "2i", 0.4817, 0.076, 0.2751], ["H", "2i", 0.0088, 0.5167, 0.6612], ["H", "2i", 0.047, 0.3144, 0.8583], ["H", "2i", 0.0744, 0.7485, 0.0262], ["H", "2i", 0.1613, 0.5799, 0.573], ["H", "2i", 0.1856, 0.1241, 0.5139], ["H", "2i", 0.23, 0.5536, 0.8936], ["H", "2i", 0.2468, 0.7139, 0.3207], ["H", "2i", 0.2699, 0.4169, 0.728], ["H", "2i", 0.3816, 0.6164, 0.8023], ["H", "2i", 0.3612, 0.2812, 0.3153], ["H", "2i", 0.3914, 0.752, 0.1342], ["H", "2i", 0.4041, 0.0194, 0.1626], ["H", "2i", 0.4448, 0.3529, 0.9191], ["H", "2i", 0.4647, 0.5803, 0.4237], ["H", "2i", 0.4696, 0.1747, 0.9648], ["O", "2i", 0.0665, 0.2608, 0.4533], ["O", "2i", 0.1181, 0.7569, 0.7572], ["O", "2i", 0.1899, 0.0473, 0.9843], ["O", "2i", 0.3694, 0.1485, 0.7396], ["N", "2i", 0.0981, 0.9377, 0.3233], ["N", "2i", 0.1885, 1.0053, 0.4584], ["Cl", "2i", 0.1898, 0.3924, 0.1131]], "relaxed_in": "r²SCAN+rVV10", "starting_structure": "a measured one from the Crystallography Open Database"}, "ground_state": {"method": "r²SCAN+rVV10", "program": "our DFT code", "energy_above_hull_meV_per_atom": 285, "magnetic_order": "none"}, "notes_on_the_results": {"notes": ["The remaining notes are on the crystal's structure and ground state.", "Its volume ends 9% smaller than in the measured structure from which it began. The calculation leaves out thermal and zero-point expansion.", "In our tests on crystals of molecules, so narrow a gap in r²SCAN+rVV10 was typically 25 to 40% narrower than HSE06's, which may itself be too narrow."]}, "run_times": {"this_property": ["Our DFT code, r²SCAN+rVV10 single point with Bader charges (70 atoms, 80 k-points): 50 s on 16 vCPUs (Intel Xeon)."]}}